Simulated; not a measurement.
{"formula": "Li5TaO5", "space_group": "C2/m", "property": "point defect", "of": {"defect": "interstitial O"}, "method": {"name": "r²SCAN supercell at one k-point, searched from several starting structures in PBEsol, relaxed in VASP, given its energies by single points in our DFT code, corrected for its size, and set against HSE06's band edges", "program": "VASP 6.6.1 for the supercells' structures, with our DFT code for their energies, our DFT code for the band edges and the permittivity, and pydefect 0.10.1 for the correction", "known_error": "This sort of defect wasn't checked systematically, but donors' levels deeper than 0.1 eV were 0.4 eV from measured ones on average, and anion vacancies' 0.6 eV; formation energies were 0.5 eV off for Schottky and Frenkel pairs, nearly all in halides, and a like calculation of neutral oxygen vacancies was 0.8 eV off. All those tests but the oxygen vacancies' had VASP's energies for the supercells, and not our DFT code's. The cells weren't relaxed again in our DFT code, which would usually change the energies only slightly. A capture's relaxation and emission peak are more sensitive to that."}, "notes": ["Charges from +2 to −2 were calculated, in a supercell of 88 atoms whose images lie 9.7 Å apart. There, at one mean-value k-point, away from Γ, VASP relaxed 19 defect structures with PBEsol, and then, with r²SCAN, the best at each charge that the defect held. A relaxation stops, often at its first step in the second functional, once it is predicted to gain under 4 meV more in the first or 8 meV in the second, and that gain is counted. One that runs out of steps may have up to 50 meV left. The size correction (after Kumagai and Oba) uses a static permittivity of 12 to 33 by axis.", "The remaining notes are on the crystal's structure and ground state.", "In a wide-gap oxide of Ti, V, Nb, Ta, Mo or W, the gap in r²SCAN is typically 0 to 15% below the measured edge of absorption, by our tests."], "caution": "Some of these results are doubtful; see the notes after them.", "structure": {"cell": {"a": 9.709, "b": 3.993, "c": 5.794, "beta": 108.64}, "sites": [["Li", "2a", 0, 0, 0], ["Li", "4i", 0.2856, 0, 0.1535], ["Li", "4i", 0.3081, 0, 0.6393], ["Ta", "2c", 0, 0, 0.5], ["O", "2d", 0, 0.5, 0.5], ["O", "4i", 0.1459, 0, 0.3265], ["O", "4i", 0.1569, 0, 0.8177]], "relaxed_in": "r²SCAN", "starting_structure": "a calculated one from the Materials Project"}, "values": {"host_band_gap_eV": 5.37, "stable_charges": [2, 1, 0, -1, -2], "transition_levels": [{"charges": "+2/+1", "above_valence_band_eV": 0.77, "below_conduction_band_eV": 4.6}, {"charges": "+1/0", "above_valence_band_eV": 1.19, "below_conduction_band_eV": 4.18}, {"charges": "0/-1", "above_valence_band_eV": 1.44, "below_conduction_band_eV": 3.93}, {"charges": "-1/-2", "above_valence_band_eV": 2.44, "below_conduction_band_eV": 2.93}], "formation_energy_with_fermi_level_at_valence_band_top_eV": {"+2": 0.24, "+1": 1.01, "0": 2.2, "-1": 3.64, "-2": 6.07}, "formation_energy_with_fermi_level_in_mid_gap_eV": 0.71, "growth_for_these_energies": {"favours_the_defect": "most", "chemical_potentials_from_elements_at_0_K_eV": {"O": -1.1}, "in_equilibrium_with": ["O₂ gas at 1000 K and 1 bar"]}, "opposite_growth": {"chemical_potentials_from_elements_at_0_K_eV": {"O": -5.18}, "in_equilibrium_with": ["elemental Ta", "solid Li₂O from the Materials Project", "solid Li₈Ta₂O₉ (structure by analogy)"], "adds_to_formation_energy_eV": 4.08}, "unpaired_electrons": {"+2": 0, "+1": 1, "0": 0, "-1": 1, "-2": 0}, "capture_of_a_carrier": {"charge_before": -1, "captures": "electron", "zero_phonon_line_eV": 2.93, "relaxation_energy_eV": 1.66, "mean_phonon_energy_meV": 63, "huang_rhys_factor": 26.4, "classical_barrier_to_nonradiative_capture_eV": 0.24, "emission_peak_if_radiative_eV": 1.27, "emission_width_at_300_K_eV": 0.83}}, "ground_state": {"method": "r²SCAN", "program": "our DFT code", "energy_above_hull_meV_per_atom": 4, "magnetic_order": "none"}, "notes_on_the_results": {"notes": ["Aligned by the mean electrostatic potential, HSE06's valence-band top lies 0.76 eV below r²SCAN's, and its conduction-band bottom 0.30 eV above r²SCAN's, whose gap is 4.31 eV with the supercell's settings. These values leave out spin–orbit coupling, which narrows the ground state's gap by 0.05 eV. Unless it is said below, a deep level stays put while those edges move, so its depth changes by that edge's shift.", "The formation energies and levels are from single points in our DFT code with r²SCAN, at the same k-point, on the structures that VASP relaxed: the perfect cell's and the defect's at charges of +2, +1, 0, −1 and −2. The elements' energies are our DFT code's too, as the chemical potentials are. The structures, the spins, the orbitals that decide which states count and the relaxation that follows a capture are VASP's. So are r²SCAN's own gap and band edges above, and the energy by which the perfect crystal traps a carrier, which therefore compares only roughly with the energies here.", "At a charge of −2, it has 6 Li at 1.78 to 1.96 Å. At a charge of −1, with one unpaired electron and 85% of the atoms' spin on one O, it has 4 Li at 1.86 to 2.00 Å. At a charge of 0, it has 1 O at 1.53 Å and 1 Li at 1.82 Å. At a charge of +1, with one unpaired electron and 55% of the atoms' spin on one O, it has 1 O at 1.39 Å. At a charge of +2, it has 2 O at 1.48 Å.", "These energies put the crystal 4 meV per atom above its competing phases of other formulas, which is within the functional's error, so it is taken as level with them, which narrows the chemical potentials' range or fixes them. From its element at 0 K, whatever else that would form, it costs 1.10 eV less.", "At a charge of −1 the defect can capture an electron from the conduction-band bottom, which frees 2.93 eV. The atoms then move, by 2.0 amu^½ Å in mass-weighted distance, and give 1.66 eV to phonons, so the emission peaks at 1.27 eV. Of that relaxation, 0.50 eV is the correction for the cell's size, mostly for the ions' polarisation beyond it. The motion and its forces are only those within the cell. By the forces that set off that motion, the phonons' mean energy is 63 meV, and so the Huang–Rhys factor is 26. That makes the band 0.76 eV wide at half its height in the cold, and 0.83 eV at 300 K. The two states' parabolas cross 0.24 eV up, which is the classical barrier to capture without light. Any error in HSE06's gap passes into these energies. Stiff modes rule the phonons' mean energy, so the Huang–Rhys factor is a lower bound. The electron is taken from its band's edge, though by this method it first traps itself in this crystal, by 0.42 eV, which would lower the zero-phonon line by as much. In our tests in GaN, this method's emission peaks were 0.15 to 0.9 eV too low.", "O₂ is taken as no richer than at 1000 K and 1 bar, and all else is at 0 K. With the Fermi level less than 2.33 eV below the conduction-band bottom its energy is below zero, so it would form until it had pushed the Fermi level back.", "By this method, the last hole at a charge of +2 is bound hardly more deeply, if at all, than one that traps itself in the perfect crystal, which gains 0.81 eV with its self-interaction avoided. So it may belong or pass to the host, and that charge may not be stable. Each charge's spin was chosen at a k-point that splits degenerate levels, and in PBEsol unless another came close there, so a higher one may be the true one. Only its likeliest places were calculated, so a lower one may have been missed. Only the nearest neighbours are listed, so longer bonds may be left out. In such a compound of Ta, HSE06's gap may be too wide as well as too narrow, and the levels' depths err with it. The edges' error also passes into the formation energies of charged states, and of those with a shallow or localised carrier.", "The remaining notes are on the crystal's structure and ground state.", "Learned potentials relaxed some other structures of this formula and put them higher, and DFT didn't calculate them, so one may still be lower."]}, "run_times": {"this_property": ["Our DFT code, r²SCAN single point, 7 runs: from 6 s (11 atoms, 100 k-points) to 49 s (89 atoms, 1 k-point, spin-polarised, charged cell) on 4 vCPUs, summing to 2.8 min.", "Our DFT code, HSE06 single point with band energies (11 atoms, 50 k-points, bands at 5 k-points): 25 s on 16 vCPUs (AMD EPYC).", "Our DFT code, r²SCAN single point with band energies (11 atoms, 240 k-points, bands at 4 k-points): 8 s on 4 vCPUs (AMD EPYC).", "Our DFT code, r²SCAN DFPT Γ-point phonons, permittivity and Born charges with their ground state (11 atoms, 100 k-points, further k-points of its own for the field's response): 19 s on 16 vCPUs (AMD EPYC).", "pydefect, finite-size charge corrections, 19 runs: 2 to 4 s each on 4 vCPUs, summing to 50 s.", "Its runs, timed or not, include those on the perfect crystal, and any on an element, but not those behind its hull of competing phases."]}}